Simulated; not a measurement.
{"formula": "HgZnSeS", "space_group": "R3m", "property": "orbital make-up of the electronic states", "method": {"name": "r²SCAN+rVV10, with Löwdin's projections of the states", "program": "our DFT code", "known_error": "In our tests on 61 crystals, our DFT code and VASP agreed within 0.05 eV on a centre and 1 point on a share nine times in ten, but another choice of orbitals often changes a share by 10 to 60% of itself, and typically moves a centre by 0.1 eV, or by 0.3 for an early metal's d and 0.7 for a metal's p."}, "notes": ["Our DFT code projects the states on free atoms' orbitals, made orthogonal by Löwdin's method, and our own script averages over energy, so counts and shares are approximate.", "A shell's centre is the mean energy of the middle 80% of its filled states, over all its element's atoms, and its marks are the means around their 10% and 90% points. Its count includes its share of the bonds, so a formally empty shell has one too.", "In our tests against measurement (in arXiv:1505.05245 and arXiv:2007.11150), r²SCAN put the d states of Zn and Cd 1.6 to 3.2 eV too high.", "Energies are from the valence-band top, and states are counted down to −17 eV. A shell may have gaps between its marks, so its centre is a mean and needn't be a level. Weight in a distant band can pull a mark far out, and the centre too.", "The shares of the highest filled and the lowest empty state are means over any states that are degenerate with them. Those within 0.3 eV can differ, since a flatter band nearby can outweigh that state.", "These states are calculated without spin–orbit coupling, which would split Hg 5d and Se 4p.", "The remaining notes are on the crystal's structure and ground state.", "Without spin–orbit coupling, a narrow gap in r²SCAN+rVV10 of a compound of Sb, Te, Hg or Tl can be too wide as well as too narrow."], "caution": "Some of these results are doubtful; see the notes after them.", "structure": {"cell": {"a": 4.069, "c": 20.016}, "sites": [["Hg", "3a", 0, 0, 0], ["Zn", "3a", 0, 0, 0.4971], ["Se", "3a", 0, 0, 0.8687], ["S", "3a", 0, 0, 0.3819]], "relaxed_in": "r²SCAN+rVV10", "starting_structure": "a calculated one from the Alexandria database"}, "values": {"filled_shells": {"Hg 5d": {"electrons_per_atom": 10.0, "centre_eV": -6.49, "lower_mark_eV": -7.0, "upper_mark_eV": -4.7}, "Zn 3d": {"electrons_per_atom": 10.0, "centre_eV": -6.54, "lower_mark_eV": -6.9, "upper_mark_eV": -5.9}, "Se 4p": {"electrons_per_atom": 5.1, "centre_eV": -2.63, "lower_mark_eV": -5.8, "upper_mark_eV": -1.0}, "S 3p": {"electrons_per_atom": 5.1, "centre_eV": -2.78, "lower_mark_eV": -6.6, "upper_mark_eV": -0.8}}, "shares_within_0.3_eV_of_the_valence_band_top_percent": {"S 3p": 54, "Se 4p": 32, "Hg 5d": 9, "Zn 3d": 3, "the rest": 2}, "shares_within_0.3_eV_of_the_conduction_band_bottom_percent": {"S 3p": 9, "Se 4p": 8, "Hg 5d": 1, "the rest": 82}, "shares_of_the_highest_filled_state_percent": {"S 3p": 56, "Se 4p": 31, "Hg 5d": 10, "Zn 3d": 3, "the rest": 1}, "shares_of_the_lowest_empty_state_percent": {"Se 4p": 2, "S 3p": 2, "the rest": 95}}, "ground_state": {"method": "r²SCAN+rVV10", "program": "our DFT code", "energy_above_hull_meV_per_atom": 84, "magnetic_order": "none"}, "notes_on_the_results": {"notes": ["At the conduction-band bottom the band is so light that few k-points lie near it, so the shares within 0.3 eV of it may be off by 10 points.", "The rest of the states lies in shells that aren't named, such as most elements' outer s, or in no orbital, as between the atoms. At the conduction-band bottom it is so large that the named shells are a poor description. Most metals' empty p shells aren't projected on, so their neighbours' counts and shares take in part of that weight."]}, "run_times": {"this_property": ["Our DFT code, r²SCAN+rVV10 single point with density of states (4 atoms, 9×9×9 k-mesh, 16×16×16 k-mesh for the density of states): 13 s on 16 vCPUs (AMD EPYC)."]}}